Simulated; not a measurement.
{"formula": "ZrIn2", "space_group": "I4_1/amd", "property": "optical response and colour of a metal", "method": {"name": "r²SCAN", "program": "dft", "known_error": "In our tests on 21 metals, its reflectance near 633 nm missed the measured one by 4 percentage points in the median, but by 19 to 28 in copper, TiN and AuAl₂, and in an earlier test by 38 in VN."}, "notes": ["The spectrum is that of independent particles, without local fields or spin–orbit coupling. The free electrons' damping isn't calculated, but taken as 0.1 eV. The transitions between bands are smeared by 0.1 eV, and their lifetimes, which would smooth peaks and dips, are left out.", "A reflectance is a flat surface's at normal incidence, and the colour is that of its mirror reflection in daylight. They and ε are means over polarisations. The film is free-standing and has that mean ε, and the sunlight is AM1.5G. The sphere is far smaller than the wavelength, and a value for a range is a mean over photon energy.", "The lowest plasmon is taken as the first energy at which ε₁ rises through zero with an ε₂ under 2, or under 5 if that zero is sharp. The strongest peak of energy loss can lie far higher. Over 8 eV ε₁ often grazes zero, so the plasmon can be many eV wide, and another zero could have counted. Its energy hasn't been tested against measurement."], "structure": {"origin_choice": 2, "cell": {"a": 4.406, "c": 27.369}, "sites": [["Zr", "8e", 0, 0.25, 0.2979], ["In", "8e", 0, 0.25, 0.1246], ["In", "8e", 0, 0.25, 0.787]], "relaxed_in": "r²SCAN", "starting_structure": "a calculated one from the Materials Project"}, "values": {"unscreened_plasma_energy_of_free_electrons_eV": 3.53, "least_unscreened_plasma_energy_over_polarisations_eV": 3.22, "polarisation_of_plasmon_and_onset": "across c", "lowest_plasmon_eV": 13.45, "interband_onset_eV": null, "reflectance_percent": {"450 nm": 55, "550 nm": 55, "633 nm": 55, "650 nm": 55}, "permittivity_at_633_nm": {"ε1": 4.9, "ε2": 25}, "interband_ε2": {"0.5 eV": 52, "0.75 eV": 40, "1 eV": 31, "1.25 eV": 26, "1.5 eV": 24, "2 eV": 25, "3 eV": 18, "5 eV": 12}, "colour_CIELAB": {"L*": 79, "a*": 0, "b*": 0, "C*": 0}, "sunlight_absorbed_by_an_opaque_piece_percent": 44, "daylight_through_a_10_nm_film_percent": 18, "width_of_hyperbolic_range_eV": 0.0, "absorption_of_a_small_sphere_in_water_um2_per_um3": {"400 to 700 nm": 12, "700 to 1350 nm": 4.8}, "mean_interband_ε2_from_800_to_2500_nm": 34}, "ground_state": {"method": "r²SCAN", "program": "dft", "energy_above_hull_meV_per_atom": 0, "magnetic_order": "none"}, "notes_on_the_results": {"notes": ["The free electrons' plasma energy is 3.53 eV (3.7 across c and 3.2 along c). The plasmon is given for light polarised across c, where the crystal conducts best. That polarisation's ε₁ first rises through zero at 0.98 eV, but with an ε₂ of 27 that is too damped to count as a plasmon. The lowest zero that is sharp, or has little loss, is the plasmon at 13.45 eV.", "For light polarised across c, the ε₂ of the transitions between bands is already over 1 at 0.3 eV, the lowest energy that is looked at, so no onset is given. A clear window, in which it stays under 1 just above the plasmon, is looked for only where the plasmon lies under 5 eV.", "At 633 nm, depending on the polarisation, it reflects 52% across c and 59% along c, a contrast of 7 points.", "The absorption of a small sphere of it in water has no strong, clear peak between 0.5 and 5 eV, but rises to 46 μm² per μm³ by 5 eV. The sphere's plasmon needs ε₁ near −3.5 and a small ε₂.", "From 1.99 eV to 2.67 eV, ε₁ is negative for one polarisation and positive for another, and that is the widest of several such stretches. But to count as hyperbolic it has to be larger in size than ε₂ in both, and no such range is 0.05 eV wide. Within that stretch it comes nearest at 2.28 eV, where ε is 5.0 + 23i across c and −3.9 + 23i along c."]}, "run_times": {"this_property": ["r²SCAN single point with independent-particle optics (12 atoms, 256 k-points, 95 empty bands): 26 min on 4 vCPUs (AMD EPYC)."]}}